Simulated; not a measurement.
{"material": "CuAl on InGaP₂(110)", "family": "metallic compounds on III–V and II–VI semiconductors", "design": {"semiconductor": "InGaP2", "face": "(110)", "contact": "CuAl"}, "name": "CuAl on InGaP₂(110)", "semiconductor": "InGaP2", "semiconductor_face": "(110)", "contact": "CuAl", "contact_structure": "relaxed from COD 9017528", "contact_space_group": "C2/m", "spin": "none, so any magnetic order is left out", "terminating_element": null, "segregated_element": null, "method": "Periodic cells of alternating semiconductor and contact, each with two interfaces and its own orientation of the contact, which takes the strain. The learned potential PET-MAD chose each cell's endings and arrangement. Our DFT code then relaxed all but the semiconductor's middle in r²SCAN (PAW, 480 eV). A barrier joins r²SCAN's Fermi level to the bulk's HSE06 band edges through the electrostatic potential in that middle, with spin–orbit coupling in the valence edge. It and the interface energy are means of the cell's two interfaces. The interface energy is against the bulk semiconductor and the strained contact, whose strain energy is the learned potential's, at the chemical potentials given, which are in the middle of any range that is left free, and against the pure element for any added atoms. That with no reservoir has each cell at the potentials that favour it least, of those that the two crystals allow with the difference between the two mixed elements held as given. A relaxation has settled once its forces are under 0.12 eV/Å and the next step promises under 0.03 eV, or once they are under 0.35 eV/Å and two steps have gained under 0.03 eV.", "check_against_measurements": {"summary": "This method failed its comparison with measurements on such contacts. Against 47 published barriers of cleanly laid contacts on III–V crystals, nearly all pure metals and two on an antimony-covered face, it was 0.30 eV off (root mean square), and 0.19 eV too low on average. The difference between two contacts on one crystal was 0.22 eV off, which is worse than the 0.17 eV of predicting none, though the difference between two semiconductors under one metal did beat that. These compounds, the ordered alloys and interface energies are unchecked. So these values are this method's, and aren't known to be a real contact's.", "properties": {}}, "notes": ["every interface is clean and at 0 K; the search lets the outer 3 to 4 Å of each crystal mix, which for a reactive metal can take up most or all of the contact, as that may be only 11 Å thick", "the search is short and can miss the lowest arrangement, and the barriers have no image lowering or band bending", "the k-mesh is shifted to leave out the zone's centre, so states at a band's very edge aren't sampled; a negative barrier means that the Fermi level lies in the band, and its size is rough", "VASP supplied the band edges' small steps from the k-mesh to the true extrema, and the spin–orbit shift", "the two mixed elements' chemical potentials differ as the energies of formation of InP and GaP do, or as nearly as the contact allows", "InGaP₂ is an ordered crystal, which stands for the alloy with equal parts"], "electron_barrier_eV": 0.82, "hole_barrier_eV": 0.91, "hse06_band_gap_eV": 1.73, "interface_energy_J_per_m2": 0.97, "interface_energy_with_no_reservoir_J_per_m2": 1.09, "values_are": "means over the cells", "cells_without_a_result": 0, "barrier_standard_error_eV": 0.07, "barrier_standard_error_is": "from the 0.14 eV by which such a contact's cells usually scatter", "chemical_potentials_against_the_elements_eV": {"In": -0.35, "Ga": -0.64, "P": -0.35, "Cu": -0.24, "Al": -0.24}, "cells": [{"contact_face": "(20-1)", "contact_strains_percent": [-1.6, -4.6], "area_angstrom2": 91.5, "formula": "Al48Cu44Ga24In28P52", "electron_barrier_eV": 0.75, "hole_barrier_eV": 0.99, "interface_energy_J_per_m2": 0.94, "k_mesh": [4, 2, 1], "largest_force_eV_per_angstrom": 0.035, "relaxation_settled": true, "thickest_mixed_layer_angstrom": 0.0, "contact_atoms": 92, "contact_atoms_over_3.6_angstrom_from_the_semiconductors": 68, "structure_from_the_learned_potential": {"lattice_angstrom": [[8.004, 0.0, 0.0], [0.0, 11.427, 0.0], [-4.0, -1.68, 40.209]], "species": ["Al", "Al", "Al", "Al", "Al", "Al", "Al", "Al", "Al", "Al", "Al", "Al", "Cu", "Cu", "Cu", "Cu", "Cu", "Cu", "Cu", "Cu", "Cu", "Cu", "Cu", "Cu", "Al", "Al", "Al", "Al", "Al", "Al", "Al", "Al", "P", "P", "P", "P", "In", "In", "In", "In", "P", "P", "P", "P", "Ga", "Ga", "Ga", "Ga", "In", "In", "In", "In", "P", "P", "P", "P", "Ga", "P", "Ga", "P", "Ga", "P", "Ga", "P", "P", "In", "P", "In", "P", "In", "P", "In", "Ga", "P", "Ga", "P", "Ga", "P", "Ga", "P", "P", "In", "P", "In", "P", "In", "P", "In", "Ga", "P", "Ga", "P", "Ga", "P", "Ga", "P", "P", "In", "P", "In", "P", "In", "P", "In", "Ga", "P", "Ga", "P", "Ga", "P", "Ga", "P", "P", "P", "P", "P", "In", "In", "In", "In", "Ga", "Ga", "Ga", "Ga", "P", "P", "P", "P", "In", "In", "In", "In", "P", "P", "P", "P", "Al", "Al", "Al", "Al", "Al", "Cu", "Cu", "Cu", "Al", "Cu", "Al", "Al", "Cu", "Cu", "Cu", "Cu", "Cu", "Cu", "Cu", "Cu", "Al", "Al", "Al", "Al", "Al", "Al", "Al", "Al", "Al", "Al", "Al", "Al", "Cu", "Cu", "Cu", "Cu", "Cu", "Cu", "Cu", "Cu", "Al", "Al", "Al", "Al", "Cu", "Cu", "Cu", "Cu", "Al", "Al", "Al", "Al", "Cu", "Cu", "Cu", "Cu", "Cu", "Cu", "Cu", "Cu"], "cartesian_positions_angstrom": [[4.998, 11.197, -17.452], [7.031, 5.483, -17.451], [0.996, 11.197, -17.452], [3.028, 5.483, -17.451], [5.001, 3.574, -17.251], [0.999, 3.573, -17.25], [7.03, 9.285, -17.25], [3.028, 9.285, -17.249], [1.033, 7.321, -16.988], [5.035, 7.321, -16.988], [6.992, 1.609, -16.987], [2.99, 1.609, -16.987], [6.96, 3.769, -15.704], [5.07, 9.482, -15.707], [1.068, 9.482, -15.707], [2.958, 3.769, -15.704], [2.957, 11.041, -15.654], [6.959, 11.041, -15.653], [1.067, 5.327, -15.652], [5.069, 5.327, -15.652], [2.77, 1.652, -14.377], [1.26, 7.368, -14.381], [6.773, 1.652, -14.377], [5.261, 7.368, -14.381], [4.823, 3.089, -14.395], [0.821, 3.091, -14.392], [7.211, 8.813, -14.385], [3.209, 8.813, -14.385], [4.808, 11.526, -14.061], [0.806, 11.526, -14.061], [7.225, 5.814, -14.057], [3.223, 5.814, -14.056], [4.011, 10.209, -12.074], [8.013, 10.209, -12.074], [4.019, 4.502, -12.067], [0.017, 4.502, -12.067], [2.188, 2.755, -12.02], [6.188, 2.756, -12.02], [1.829, 8.452, -12.018], [5.832, 8.452, -12.018], [1.942, 1.291, -9.996], [5.944, 1.292, -9.997], [2.076, 7.003, -9.986], [6.078, 7.003, -9.986], [3.938, 11.409, -10.012], [7.94, 11.409, -10.012], [0.077, 5.694, -10.006], [4.079, 5.693, -10.005], [2.007, 2.862, -7.997], [6.009, 2.861, -7.997], [2.004, 8.58, -7.994], [6.006, 8.579, -7.994], [4.001, 10.125, -8.01], [8.003, 10.125, -8.009], [0.011, 4.408, -8.008], [4.013, 4.408, -8.007], [8.004, 0.0, -6.003], [6.003, 7.021, -6.003], [8.004, 5.714, -6.003], [6.003, 1.308, -6.003], [4.002, 0.0, -6.003], [2.001, 7.021, -6.003], [4.002, 5.714, -6.003], [2.001, 1.308, -6.003], [8.004, 10.119, -4.002], [6.003, 8.57, -4.002], [8.004, 4.406, -4.002], [6.003, 2.857, -4.002], [4.002, 10.119, -4.002], [2.001, 8.57, -4.002], [4.002, 4.406, -4.002], [2.001, 2.857, -4.002], [8.004, 0.0, -2.001], [6.003, 7.021, -2.001], [8.004, 5.714, -2.001], [6.003, 1.308, -2.001], [4.002, 0.0, -2.001], [2.001, 7.021, -2.001], [4.002, 5.714, -2.001], [2.001, 1.308, -2.001], [8.004, 10.119, 0.0], [6.003, 8.57, 0.0], [8.004, 4.406, 0.0], [6.003, 2.857, 0.0], [4.002, 10.119, 0.0], [2.001, 8.57, 0.0], [4.002, 4.406, 0.0], [2.001, 2.857, 0.0], [8.004, 0.0, 2.001], [6.003, 7.021, 2.001], [8.004, 5.714, 2.001], [6.003, 1.308, 2.001], [4.002, 0.0, 2.001], [2.001, 7.021, 2.001], [4.002, 5.714, 2.001], [2.001, 1.308, 2.001], [8.004, 10.119, 4.002], [6.003, 8.57, 4.002], [8.004, 4.406, 4.002], [6.003, 2.857, 4.002], [4.002, 10.119, 4.002], [2.001, 8.57, 4.002], [4.002, 4.406, 4.002], [2.001, 2.857, 4.002], [8.004, 0.0, 6.003], [6.003, 7.021, 6.003], [8.004, 5.714, 6.003], [6.003, 1.308, 6.003], [4.002, 0.0, 6.003], [2.001, 7.021, 6.003], [4.002, 5.714, 6.003], [2.001, 1.308, 6.003], [4.007, 10.114, 8.001], [0.004, 10.114, 8.002], [7.994, 4.407, 8.006], [3.993, 4.406, 8.007], [1.995, 2.864, 7.993], [5.998, 2.862, 7.995], [2.001, 8.57, 7.999], [6.003, 8.568, 8.001], [4.064, 11.396, 10.002], [0.062, 11.397, 10.003], [3.925, 5.687, 10.013], [7.927, 5.688, 10.013], [2.062, 1.278, 9.977], [6.063, 1.277, 9.98], [1.929, 6.994, 9.994], [5.93, 6.995, 9.998], [1.824, 2.722, 12.011], [5.831, 2.726, 12.013], [2.161, 8.458, 12.02], [6.157, 8.462, 12.023], [4.004, 10.198, 12.059], [0.002, 10.198, 12.063], [0.002, 4.482, 12.073], [4.004, 4.483, 12.077], [3.229, 11.548, 14.02], [7.228, 11.55, 14.023], [0.807, 5.831, 14.027], [4.811, 5.832, 14.029], [3.214, 3.111, 14.388], [6.771, 7.372, 14.371], [2.764, 7.372, 14.371], [5.266, 1.66, 14.373], [7.215, 3.102, 14.399], [1.268, 1.66, 14.373], [0.819, 8.807, 14.424], [4.823, 8.795, 14.439], [5.051, 11.046, 15.635], [1.048, 11.048, 15.637], [6.983, 5.333, 15.637], [2.981, 5.334, 15.637], [1.092, 3.779, 15.681], [5.092, 3.778, 15.683], [2.937, 9.494, 15.686], [6.941, 9.493, 15.688], [5.035, 1.78, 16.969], [6.997, 7.494, 16.969], [2.995, 7.495, 16.969], [1.031, 1.782, 16.969], [3.028, 11.306, 17.176], [5.007, 5.587, 17.18], [7.03, 11.303, 17.18], [1.005, 5.586, 17.18], [3.034, 3.648, 17.442], [7.035, 3.649, 17.443], [4.997, 9.364, 17.449], [0.996, 9.364, 17.448], [1.009, 7.352, 18.741], [5.011, 7.353, 18.742], [3.02, 1.641, 18.74], [7.022, 1.641, 18.74], [3.017, 5.807, 18.747], [7.02, 5.807, 18.748], [5.015, 11.522, 18.75], [1.014, 11.522, 18.749], [3.012, 8.032, 20.069], [7.014, 8.033, 20.07], [5.021, 2.32, 20.069], [1.02, 2.32, 20.069], [3.019, 3.718, 20.091], [7.02, 3.718, 20.092], [5.013, 9.432, 20.092], [1.011, 9.432, 20.092], [1.021, 5.118, 20.109], [5.023, 5.118, 20.109], [3.012, 10.832, 20.109], [7.014, 10.832, 20.11], [1.015, 7.345, 21.438], [5.017, 7.345, 21.438], [3.015, 1.631, 21.438], [7.017, 1.631, 21.438], [3.023, 5.794, 21.447], [7.025, 5.794, 21.447], [5.01, 11.508, 21.447], [1.008, 11.508, 21.447]]}, "structure_relaxed_in_r2scan": {"lattice_angstrom": [[8.004, 0.0, 0.0], [0.0, 11.427, 0.0], [-4.0, -1.666, 40.191]], "species": ["Al", "Al", "Al", "Al", "Al", "Al", "Al", "Al", "Al", "Al", "Al", "Al", "Cu", "Cu", "Cu", "Cu", "Cu", "Cu", "Cu", "Cu", "Cu", "Cu", "Cu", "Cu", "Al", "Al", "Al", "Al", "Al", "Al", "Al", "Al", "P", "P", "P", "P", "In", "In", "In", "In", "P", "P", "P", "P", "Ga", "Ga", "Ga", "Ga", "In", "In", "In", "In", "P", "P", "P", "P", "Ga", "P", "Ga", "P", "Ga", "P", "Ga", "P", "P", "In", "P", "In", "P", "In", "P", "In", "Ga", "P", "Ga", "P", "Ga", "P", "Ga", "P", "P", "In", "P", "In", "P", "In", "P", "In", "Ga", "P", "Ga", "P", "Ga", "P", "Ga", "P", "P", "In", "P", "In", "P", "In", "P", "In", "Ga", "P", "Ga", "P", "Ga", "P", "Ga", "P", "P", "P", "P", "P", "In", "In", "In", "In", "Ga", "Ga", "Ga", "Ga", "P", "P", "P", "P", "In", "In", "In", "In", "P", "P", "P", "P", "Al", "Al", "Al", "Al", "Al", "Cu", "Cu", "Cu", "Al", "Cu", "Al", "Al", "Cu", "Cu", "Cu", "Cu", "Cu", "Cu", "Cu", "Cu", "Al", "Al", "Al", "Al", "Al", "Al", "Al", "Al", "Al", "Al", "Al", "Al", "Cu", "Cu", "Cu", "Cu", "Cu", "Cu", "Cu", "Cu", "Al", "Al", "Al", "Al", "Cu", "Cu", "Cu", "Cu", "Al", "Al", "Al", "Al", "Cu", "Cu", "Cu", "Cu", "Cu", "Cu", "Cu", "Cu"], "cartesian_positions_angstrom": [[4.991, 11.19, -17.413], [7.04, 5.477, -17.414], [0.989, 11.19, -17.413], [3.037, 5.477, -17.413], [5.006, 3.548, -17.232], [1.004, 3.547, -17.231], [7.025, 9.259, -17.229], [3.023, 9.259, -17.229], [1.03, 7.314, -16.978], [5.032, 7.314, -16.978], [6.998, 1.601, -16.978], [2.997, 1.601, -16.978], [6.962, 3.745, -15.685], [5.069, 9.458, -15.684], [1.067, 9.458, -15.684], [2.96, 3.745, -15.685], [2.942, 11.024, -15.654], [6.944, 11.024, -15.654], [1.085, 5.31, -15.653], [5.087, 5.31, -15.653], [2.788, 1.629, -14.37], [1.239, 7.343, -14.372], [6.79, 1.629, -14.37], [5.241, 7.344, -14.372], [4.833, 3.042, -14.422], [0.831, 3.043, -14.421], [7.199, 8.76, -14.414], [3.198, 8.76, -14.413], [4.787, 11.502, -14.071], [0.784, 11.502, -14.071], [7.245, 5.791, -14.071], [3.243, 5.791, -14.07], [3.999, 10.226, -12.07], [8.001, 10.226, -12.07], [4.022, 4.515, -12.067], [0.02, 4.515, -12.068], [2.196, 2.772, -12.034], [6.198, 2.773, -12.034], [1.819, 8.479, -12.033], [5.821, 8.479, -12.034], [1.932, 1.306, -10.001], [5.933, 1.307, -10.002], [2.081, 7.02, -9.997], [6.083, 7.02, -9.997], [3.927, 11.421, -10.015], [7.929, 11.421, -10.015], [0.085, 5.707, -10.011], [4.087, 5.707, -10.011], [2.005, 2.865, -8.008], [6.007, 2.865, -8.008], [2.003, 8.581, -8.006], [6.005, 8.58, -8.006], [3.998, 10.128, -8.004], [8.001, 10.128, -8.004], [0.009, 4.412, -8.002], [4.011, 4.412, -8.002], [8.004, 0.0, -6.003], [6.003, 7.021, -6.003], [8.004, 5.714, -6.003], [6.003, 1.308, -6.003], [4.002, 0.0, -6.003], [2.001, 7.021, -6.003], [4.002, 5.714, -6.003], [2.001, 1.308, -6.003], [8.004, 10.119, -4.002], [6.003, 8.57, -4.002], [8.004, 4.406, -4.002], [6.003, 2.857, -4.002], [4.002, 10.119, -4.002], [2.001, 8.57, -4.002], [4.002, 4.406, -4.002], [2.001, 2.857, -4.002], [8.004, 0.0, -2.001], [6.003, 7.021, -2.001], [8.004, 5.714, -2.001], [6.003, 1.308, -2.001], [4.002, 0.0, -2.001], [2.001, 7.021, -2.001], [4.002, 5.714, -2.001], [2.001, 1.308, -2.001], [8.004, 10.119, 0.0], [6.003, 8.57, 0.0], [8.004, 4.406, 0.0], [6.003, 2.857, 0.0], [4.002, 10.119, 0.0], [2.001, 8.57, 0.0], [4.002, 4.406, 0.0], [2.001, 2.857, 0.0], [8.004, 0.0, 2.001], [6.003, 7.021, 2.001], [8.004, 5.714, 2.001], [6.003, 1.308, 2.001], [4.002, 0.0, 2.001], [2.001, 7.021, 2.001], [4.002, 5.714, 2.001], [2.001, 1.308, 2.001], [8.004, 10.119, 4.002], [6.003, 8.57, 4.002], [8.004, 4.406, 4.002], [6.003, 2.857, 4.002], [4.002, 10.119, 4.002], [2.001, 8.57, 4.002], [4.002, 4.406, 4.002], [2.001, 2.857, 4.002], [8.004, 0.0, 6.003], [6.003, 7.021, 6.003], [8.004, 5.714, 6.003], [6.003, 1.308, 6.003], [4.002, 0.0, 6.003], [2.001, 7.021, 6.003], [4.002, 5.714, 6.003], [2.001, 1.308, 6.003], [4.01, 10.117, 7.997], [0.007, 10.116, 7.997], [7.995, 4.408, 8.0], [3.994, 4.408, 8.001], [1.997, 2.863, 8.007], [6.0, 2.862, 8.008], [2.003, 8.571, 8.011], [6.005, 8.57, 8.012], [4.076, 11.407, 10.004], [0.074, 11.406, 10.005], [3.926, 5.694, 10.013], [7.927, 5.694, 10.013], [2.072, 1.291, 9.991], [6.074, 1.292, 9.993], [1.928, 7.006, 10.002], [5.93, 7.007, 10.004], [1.835, 2.738, 12.038], [5.84, 2.741, 12.04], [2.164, 8.469, 12.042], [6.162, 8.472, 12.044], [3.999, 10.205, 12.053], [-0.003, 10.205, 12.056], [0.012, 4.487, 12.062], [4.014, 4.487, 12.064], [3.241, 11.523, 14.019], [7.242, 11.524, 14.021], [0.793, 5.807, 14.023], [4.796, 5.807, 14.024], [3.197, 3.072, 14.453], [6.795, 7.36, 14.376], [2.79, 7.361, 14.376], [5.241, 1.648, 14.379], [7.198, 3.066, 14.462], [1.242, 1.649, 14.379], [0.837, 8.772, 14.479], [4.84, 8.765, 14.489], [5.065, 11.045, 15.622], [1.063, 11.046, 15.622], [6.968, 5.331, 15.623], [2.966, 5.332, 15.622], [1.089, 3.772, 15.695], [5.09, 3.772, 15.696], [2.941, 9.487, 15.698], [6.945, 9.487, 15.699], [5.036, 1.783, 16.98], [6.997, 7.497, 16.98], [2.995, 7.497, 16.98], [1.034, 1.784, 16.98], [3.033, 11.317, 17.16], [4.998, 5.6, 17.161], [7.035, 11.316, 17.16], [0.996, 5.6, 17.16], [3.038, 3.65, 17.434], [7.039, 3.65, 17.435], [4.994, 9.366, 17.44], [0.992, 9.366, 17.438], [1.007, 7.362, 18.719], [5.009, 7.362, 18.719], [3.022, 1.649, 18.72], [7.024, 1.649, 18.72], [3.009, 5.792, 18.747], [7.011, 5.792, 18.747], [5.022, 11.506, 18.749], [1.02, 11.506, 18.749], [3.009, 8.009, 20.055], [7.011, 8.01, 20.055], [5.022, 2.297, 20.055], [1.02, 2.297, 20.055], [3.023, 3.72, 20.089], [7.025, 3.72, 20.09], [5.009, 9.433, 20.091], [1.007, 9.432, 20.09], [1.018, 5.142, 20.125], [5.02, 5.142, 20.125], [3.012, 10.855, 20.125], [7.014, 10.855, 20.126], [1.017, 7.363, 21.433], [5.019, 7.363, 21.432], [3.013, 1.649, 21.432], [7.015, 1.649, 21.432], [3.019, 5.783, 21.464], [7.021, 5.783, 21.464], [5.013, 11.497, 21.464], [1.012, 11.497, 21.464]]}}, {"contact_face": "(001)", "contact_strains_percent": [-1.6, -4.6], "area_angstrom2": 91.5, "formula": "Al52Cu57Ga24In28P52", "electron_barrier_eV": 0.87, "hole_barrier_eV": 0.87, "interface_energy_J_per_m2": 0.93, "rough_electron_barriers_at_the_semiconductors_upper_and_lower_faces_from_the_field_in_its_middle_eV": [0.94, 0.79], "k_mesh": [4, 2, 1], "largest_force_eV_per_angstrom": 0.066, "relaxation_settled": true, "thickest_mixed_layer_angstrom": 0.0, "contact_atoms": 109, "contact_atoms_over_3.6_angstrom_from_the_semiconductors": 73, "structure_from_the_learned_potential": {"lattice_angstrom": [[8.004, 0.0, 0.0], [0.0, 11.427, 0.0], [2.986, 3.678, 41.885]], "species": ["Cu", "Cu", "Cu", "Cu", "Al", "Al", "Al", "Al", "Cu", "Cu", "Cu", "Cu", "Cu", "Cu", "Al", "Al", "Cu", "Cu", "Al", "Al", "Al", "Al", "Al", "Al", "Cu", "Cu", "Cu", "Cu", "Cu", "In", "In", "P", "P", "In", "In", "P", "P", "P", "P", "Ga", "Ga", "P", "P", "Ga", "Ga", "In", "In", "In", "In", "P", "P", "P", "P", "Ga", "P", "Ga", "P", "Ga", "P", "Ga", "P", "P", "In", "P", "In", "P", "In", "P", "In", "Ga", "P", "Ga", "P", "Ga", "P", "Ga", "P", "P", "In", "P", "In", "P", "In", "P", "In", "Ga", "P", "Ga", "P", "Ga", "P", "Ga", "P", "P", "In", "P", "In", "P", "In", "P", "In", "Ga", "P", "Ga", "P", "Ga", "P", "Ga", "P", "P", "P", "P", "P", "In", "In", "In", "In", "Ga", "Ga", "Ga", "Ga", "P", "P", "P", "P", "P", "P", "P", "P", "In", "In", "In", "In", "Al", "Al", "Al", "Al", "Cu", "Cu", "Cu", "Cu", "Cu", "Cu", "Cu", "Cu", "Cu", "Cu", "Cu", "Cu", "Al", "Al", "Al", "Al", "Al", "Al", "Al", "Al", "Cu", "Cu", "Cu", "Cu", "Al", "Al", "Al", "Al", "Al", "Al", "Al", "Al", "Cu", "Cu", "Cu", "Cu", "Cu", "Cu", "Cu", "Cu", "Al", "Al", "Al", "Al", "Cu", "Cu", "Cu", "Cu", "Cu", "Cu", "Cu", "Cu", "Al", "Al", "Al", "Al", "Al", "Al", "Al", "Al", "Cu", "Cu", "Cu", "Cu", "Al", "Al", "Al", "Al", "Al", "Al", "Al", "Al", "Cu", "Cu", "Cu", "Cu"], "cartesian_positions_angstrom": [[2.009, 2.34, -16.632], [6.012, 2.369, -16.597], [4.011, 7.987, -16.432], [8.013, 7.986, -16.431], [8.011, 3.848, -16.25], [4.01, 3.85, -16.252], [2.01, 9.486, -16.197], [6.012, 9.483, -16.177], [0.014, 10.998, -16.022], [4.005, 10.995, -16.021], [2.008, 5.421, -15.932], [6.01, 5.377, -15.9], [3.999, 1.893, -14.971], [0.02, 1.896, -14.962], [6.012, 0.443, -14.878], [2.01, 0.438, -14.817], [2.01, 7.636, -14.67], [6.012, 7.618, -14.66], [4.007, 6.109, -14.528], [8.016, 6.109, -14.528], [2.01, 3.399, -14.416], [6.008, 3.331, -14.282], [0.025, 9.16, -14.244], [3.995, 9.16, -14.243], [4.041, 11.458, -13.44], [7.983, 11.456, -13.439], [2.009, 5.592, -13.155], [6.012, 5.536, -13.161], [6.013, 1.373, -12.56], [3.624, 2.43, -12.268], [0.396, 2.43, -12.261], [4.01, 4.962, -12.128], [0.015, 4.961, -12.127], [6.009, 8.222, -12.082], [2.007, 8.215, -12.074], [0.015, 9.864, -11.863], [4.0, 9.865, -11.864], [6.011, 1.271, -10.244], [2.007, 1.351, -10.21], [4.026, 11.373, -9.968], [7.993, 11.371, -9.964], [6.011, 7.03, -9.869], [2.01, 7.016, -9.867], [8.006, 5.759, -9.891], [4.015, 5.758, -9.891], [6.008, 2.786, -8.114], [2.005, 2.81, -8.071], [2.006, 8.61, -7.957], [6.006, 8.626, -7.957], [8.002, 4.349, -7.999], [4.013, 4.348, -8.0], [3.994, 10.139, -7.959], [0.017, 10.136, -7.957], [8.004, 0.0, -6.003], [6.003, 7.021, -6.003], [8.004, 5.714, -6.003], [6.003, 1.308, -6.003], [4.002, 0.0, -6.003], [2.001, 7.021, -6.003], [4.002, 5.714, -6.003], [2.001, 1.308, -6.003], [8.004, 10.119, -4.002], [6.003, 8.57, -4.002], [8.004, 4.406, -4.002], [6.003, 2.857, -4.002], [4.002, 10.119, -4.002], [2.001, 8.57, -4.002], [4.002, 4.406, -4.002], [2.001, 2.857, -4.002], [8.004, 0.0, -2.001], [6.003, 7.021, -2.001], [8.004, 5.714, -2.001], [6.003, 1.308, -2.001], [4.002, 0.0, -2.001], [2.001, 7.021, -2.001], [4.002, 5.714, -2.001], [2.001, 1.308, -2.001], [8.004, 10.119, 0.0], [6.003, 8.57, 0.0], [8.004, 4.406, 0.0], [6.003, 2.857, 0.0], [4.002, 10.119, 0.0], [2.001, 8.57, 0.0], [4.002, 4.406, 0.0], [2.001, 2.857, 0.0], [8.004, 0.0, 2.001], [6.003, 7.021, 2.001], [8.004, 5.714, 2.001], [6.003, 1.308, 2.001], [4.002, 0.0, 2.001], [2.001, 7.021, 2.001], [4.002, 5.714, 2.001], [2.001, 1.308, 2.001], [8.004, 10.119, 4.002], [6.003, 8.57, 4.002], [8.004, 4.406, 4.002], [6.003, 2.857, 4.002], [4.002, 10.119, 4.002], [2.001, 8.57, 4.002], [4.002, 4.406, 4.002], [2.001, 2.857, 4.002], [8.004, 0.0, 6.003], [6.003, 7.021, 6.003], [8.004, 5.714, 6.003], [6.003, 1.308, 6.003], [4.002, 0.0, 6.003], [2.001, 7.021, 6.003], [4.002, 5.714, 6.003], [2.001, 1.308, 6.003], [0.012, 10.107, 7.979], [7.985, 4.394, 7.979], [3.983, 4.394, 7.979], [4.014, 10.107, 7.978], [1.987, 2.849, 8.022], [6.009, 8.562, 8.023], [5.989, 2.849, 8.022], [2.007, 8.562, 8.023], [3.889, 5.686, 9.96], [7.891, 5.686, 9.961], [0.099, 11.398, 9.961], [4.101, 11.398, 9.961], [5.895, 6.995, 10.024], [2.095, 1.282, 10.024], [1.893, 6.995, 10.024], [6.097, 1.282, 10.024], [4.033, 4.346, 11.921], [3.954, 10.059, 11.919], [0.031, 4.346, 11.921], [7.956, 10.059, 11.919], [6.078, 8.311, 12.201], [1.911, 2.599, 12.2], [5.913, 2.599, 12.2], [2.076, 8.311, 12.201], [4.896, 5.846, 13.743], [0.894, 5.846, 13.743], [7.09, 11.555, 13.743], [3.088, 11.555, 13.743], [6.954, 4.426, 13.95], [1.031, 10.133, 13.947], [5.033, 10.133, 13.947], [2.952, 4.426, 13.95], [5.113, 1.437, 14.428], [1.111, 1.437, 14.428], [6.873, 7.148, 14.432], [2.871, 7.148, 14.432], [1.037, 3.889, 15.424], [6.947, 9.6, 15.421], [5.039, 3.889, 15.424], [2.945, 9.6, 15.421], [3.078, 2.388, 15.572], [7.08, 2.388, 15.572], [0.905, 8.101, 15.579], [4.907, 8.101, 15.579], [4.945, 11.034, 16.142], [3.035, 5.319, 16.15], [7.037, 5.319, 16.15], [0.943, 11.034, 16.143], [6.927, 7.64, 16.981], [2.925, 7.64, 16.981], [5.059, 1.928, 16.977], [1.057, 1.927, 16.977], [6.983, 9.972, 17.84], [0.998, 4.254, 17.848], [2.981, 9.972, 17.84], [5.0, 4.254, 17.848], [7.032, 1.462, 18.324], [0.955, 7.172, 18.328], [3.03, 1.462, 18.324], [4.957, 7.172, 18.328], [6.978, 5.73, 18.576], [1.007, 11.446, 18.565], [2.976, 5.73, 18.576], [5.009, 11.446, 18.564], [6.975, 8.051, 19.591], [1.012, 2.33, 19.601], [2.972, 8.052, 19.591], [5.014, 2.33, 19.601], [7.005, 3.772, 19.866], [0.981, 9.492, 19.858], [3.002, 3.772, 19.866], [4.983, 9.493, 19.857], [6.995, 10.944, 20.124], [0.991, 5.227, 20.132], [2.993, 10.943, 20.124], [4.993, 5.226, 20.133], [7.004, 1.838, 21.199], [0.986, 7.563, 21.2], [3.0, 1.838, 21.199], [4.988, 7.563, 21.198], [6.994, 6.105, 21.367], [0.996, 0.386, 21.384], [2.99, 6.105, 21.367], [4.998, 0.385, 21.383], [6.988, 9.013, 21.876], [0.997, 3.301, 21.887], [2.985, 9.013, 21.876], [4.998, 3.295, 21.886], [0.99, 5.634, 22.731], [2.992, 11.334, 22.729], [4.992, 5.629, 22.722], [7.0, 11.334, 22.729], [0.991, 7.985, 23.647], [2.99, 2.188, 23.642], [4.992, 7.982, 23.644], [7.002, 2.188, 23.642], [0.994, 10.908, 24.109], [2.992, 5.153, 24.063], [4.996, 10.917, 24.095], [6.997, 5.152, 24.063], [0.994, 3.677, 24.304], [2.992, 9.436, 24.282], [4.996, 3.673, 24.296], [6.997, 9.437, 24.28]]}, "structure_relaxed_in_r2scan": {"lattice_angstrom": [[8.004, 0.0, 0.0], [0.0, 11.427, 0.0], [2.976, 3.716, 41.934]], "species": ["Cu", "Cu", "Cu", "Cu", "Al", "Al", "Al", "Al", "Cu", "Cu", "Cu", "Cu", "Cu", "Cu", "Al", "Al", "Cu", "Cu", "Al", "Al", "Al", "Al", "Al", "Al", "Cu", "Cu", "Cu", "Cu", "Cu", "In", "In", "P", "P", "In", "In", "P", "P", "P", "P", "Ga", "Ga", "P", "P", "Ga", "Ga", "In", "In", "In", "In", "P", "P", "P", "P", "Ga", "P", "Ga", "P", "Ga", "P", "Ga", "P", "P", "In", "P", "In", "P", "In", "P", "In", "Ga", "P", "Ga", "P", "Ga", "P", "Ga", "P", "P", "In", "P", "In", "P", "In", "P", "In", "Ga", "P", "Ga", "P", "Ga", "P", "Ga", "P", "P", "In", "P", "In", "P", "In", "P", "In", "Ga", "P", "Ga", "P", "Ga", "P", "Ga", "P", "P", "P", "P", "P", "In", "In", "In", "In", "Ga", "Ga", "Ga", "Ga", "P", "P", "P", "P", "P", "P", "P", "P", "In", "In", "In", "In", "Al", "Al", "Al", "Al", "Cu", "Cu", "Cu", "Cu", "Cu", "Cu", "Cu", "Cu", "Cu", "Cu", "Cu", "Cu", "Al", "Al", "Al", "Al", "Al", "Al", "Al", "Al", "Cu", "Cu", "Cu", "Cu", "Al", "Al", "Al", "Al", "Al", "Al", "Al", "Al", "Cu", "Cu", "Cu", "Cu", "Cu", "Cu", "Cu", "Cu", "Al", "Al", "Al", "Al", "Cu", "Cu", "Cu", "Cu", "Cu", "Cu", "Cu", "Cu", "Al", "Al", "Al", "Al", "Al", "Al", "Al", "Al", "Cu", "Cu", "Cu", "Cu", "Al", "Al", "Al", "Al", "Al", "Al", "Al", "Al", "Cu", "Cu", "Cu", "Cu"], "cartesian_positions_angstrom": [[2.014, 2.29, -16.668], [6.017, 2.316, -16.639], [4.015, 7.934, -16.459], [8.016, 7.934, -16.461], [8.005, 3.83, -16.26], [4.019, 3.83, -16.26], [2.015, 9.46, -16.203], [6.018, 9.458, -16.185], [0.024, 10.974, -16.042], [4.007, 10.973, -16.042], [2.01, 5.427, -15.94], [6.011, 5.397, -15.922], [4.001, 1.867, -15.015], [0.031, 1.868, -15.011], [6.017, 0.44, -14.908], [2.014, 0.42, -14.815], [2.008, 7.626, -14.67], [6.01, 7.604, -14.652], [4.008, 6.095, -14.528], [8.013, 6.095, -14.529], [2.016, 3.356, -14.461], [6.019, 3.277, -14.329], [0.016, 9.114, -14.26], [4.0, 9.115, -14.26], [4.071, 11.439, -13.474], [7.961, 11.438, -13.475], [2.007, 5.581, -13.182], [6.01, 5.493, -13.197], [6.018, 1.365, -12.538], [3.618, 2.45, -12.32], [0.422, 2.447, -12.317], [4.008, 4.986, -12.143], [0.005, 4.982, -12.142], [6.006, 8.287, -12.076], [2.002, 8.27, -12.08], [0.015, 9.917, -11.852], [3.991, 9.916, -11.854], [6.002, 1.264, -10.218], [1.996, 1.357, -10.198], [4.013, 11.38, -9.938], [7.991, 11.379, -9.934], [6.007, 7.041, -9.888], [2.004, 7.029, -9.889], [8.003, 5.77, -9.896], [4.01, 5.772, -9.896], [6.004, 2.785, -8.116], [2.001, 2.812, -8.075], [2.002, 8.603, -7.959], [6.003, 8.62, -7.96], [7.997, 4.356, -7.998], [4.01, 4.355, -7.998], [3.99, 10.13, -7.946], [0.012, 10.128, -7.943], [8.004, 0.0, -6.003], [6.003, 7.021, -6.003], [8.004, 5.714, -6.003], [6.003, 1.308, -6.003], [4.002, 0.0, -6.003], [2.001, 7.021, -6.003], [4.002, 5.714, -6.003], [2.001, 1.308, -6.003], [8.004, 10.119, -4.002], [6.003, 8.57, -4.002], [8.004, 4.406, -4.002], [6.003, 2.857, -4.002], [4.002, 10.119, -4.002], [2.001, 8.57, -4.002], [4.002, 4.406, -4.002], [2.001, 2.857, -4.002], [8.004, 0.0, -2.001], [6.003, 7.021, -2.001], [8.004, 5.714, -2.001], [6.003, 1.308, -2.001], [4.002, 0.0, -2.001], [2.001, 7.021, -2.001], [4.002, 5.714, -2.001], [2.001, 1.308, -2.001], [8.004, 10.119, 0.0], [6.003, 8.57, 0.0], [8.004, 4.406, 0.0], [6.003, 2.857, 0.0], [4.002, 10.119, 0.0], [2.001, 8.57, 0.0], [4.002, 4.406, 0.0], [2.001, 2.857, 0.0], [8.004, 0.0, 2.001], [6.003, 7.021, 2.001], [8.004, 5.714, 2.001], [6.003, 1.308, 2.001], [4.002, 0.0, 2.001], [2.001, 7.021, 2.001], [4.002, 5.714, 2.001], [2.001, 1.308, 2.001], [8.004, 10.119, 4.002], [6.003, 8.57, 4.002], [8.004, 4.406, 4.002], [6.003, 2.857, 4.002], [4.002, 10.119, 4.002], [2.001, 8.57, 4.002], [4.002, 4.406, 4.002], [2.001, 2.857, 4.002], [8.004, 0.0, 6.003], [6.003, 7.021, 6.003], [8.004, 5.714, 6.003], [6.003, 1.308, 6.003], [4.002, 0.0, 6.003], [2.001, 7.021, 6.003], [4.002, 5.714, 6.003], [2.001, 1.308, 6.003], [0.01, 10.111, 7.976], [7.99, 4.399, 7.977], [3.989, 4.4, 7.978], [4.012, 10.111, 7.975], [1.996, 2.855, 8.024], [6.005, 8.566, 8.025], [5.997, 2.854, 8.024], [2.003, 8.567, 8.025], [3.87, 5.701, 9.96], [7.872, 5.7, 9.959], [0.126, 11.414, 9.956], [4.128, 11.413, 9.955], [5.882, 7.014, 10.03], [2.117, 1.3, 10.025], [1.879, 7.014, 10.03], [6.118, 1.299, 10.025], [4.043, 4.39, 11.92], [3.947, 10.104, 11.916], [0.04, 4.389, 11.919], [7.95, 10.106, 11.916], [6.106, 8.341, 12.207], [1.881, 2.619, 12.205], [5.882, 2.618, 12.205], [2.101, 8.34, 12.207], [4.888, 5.82, 13.771], [0.885, 5.82, 13.769], [7.1, 11.539, 13.77], [3.098, 11.538, 13.768], [6.93, 4.387, 13.949], [1.057, 10.108, 13.943], [5.059, 10.107, 13.942], [2.927, 4.39, 13.949], [5.11, 1.439, 14.444], [1.108, 1.439, 14.443], [6.879, 7.146, 14.447], [2.877, 7.145, 14.447], [1.021, 3.866, 15.433], [6.968, 9.575, 15.418], [5.024, 3.866, 15.434], [2.965, 9.576, 15.419], [3.073, 2.384, 15.56], [7.076, 2.382, 15.561], [0.913, 8.099, 15.558], [4.915, 8.099, 15.558], [4.969, 11.014, 16.137], [3.024, 5.298, 16.146], [7.026, 5.299, 16.146], [0.965, 11.016, 16.137], [6.926, 7.625, 16.971], [2.924, 7.625, 16.97], [5.063, 1.913, 16.971], [1.061, 1.913, 16.973], [6.986, 9.952, 17.832], [1.0, 4.234, 17.846], [2.987, 9.952, 17.832], [5.003, 4.233, 17.848], [7.031, 1.439, 18.316], [0.955, 7.163, 18.321], [3.029, 1.438, 18.316], [4.957, 7.158, 18.32], [6.983, 5.715, 18.571], [1.005, 11.426, 18.555], [2.979, 5.715, 18.571], [5.007, 11.424, 18.556], [6.972, 8.025, 19.575], [1.013, 2.298, 19.59], [2.972, 8.024, 19.575], [5.015, 2.295, 19.586], [7.005, 3.763, 19.874], [0.981, 9.482, 19.868], [3.006, 3.764, 19.875], [4.983, 9.482, 19.869], [6.994, 10.94, 20.135], [0.992, 5.23, 20.146], [2.992, 10.941, 20.136], [4.994, 5.231, 20.148], [7.002, 1.827, 21.21], [0.984, 7.555, 21.212], [2.999, 1.827, 21.209], [4.986, 7.559, 21.217], [6.994, 6.097, 21.396], [0.992, 0.365, 21.409], [2.991, 6.097, 21.395], [4.995, 0.366, 21.407], [6.99, 9.007, 21.886], [0.996, 3.288, 21.892], [2.986, 9.005, 21.886], [4.999, 3.286, 21.891], [0.989, 5.632, 22.749], [2.992, 11.337, 22.75], [4.991, 5.63, 22.742], [6.998, 11.337, 22.749], [0.99, 7.984, 23.657], [2.989, 2.197, 23.647], [4.991, 7.98, 23.659], [6.996, 2.195, 23.647], [0.989, 10.926, 24.114], [2.987, 5.167, 24.088], [4.992, 10.929, 24.104], [6.997, 5.166, 24.088], [0.992, 3.659, 24.288], [2.989, 9.434, 24.294], [4.994, 3.659, 24.288], [6.992, 9.434, 24.294]]}}, {"contact_face": "(31-1)", "contact_strains_percent": [0.6, -5.3], "area_angstrom2": 91.5, "formula": "Al50Cu45Ga24In28P52", "electron_barrier_eV": 0.95, "hole_barrier_eV": 0.79, "interface_energy_J_per_m2": 0.95, "rough_electron_barriers_at_the_semiconductors_upper_and_lower_faces_from_the_field_in_its_middle_eV": [0.87, 1.03], "k_mesh": [4, 2, 1], "largest_force_eV_per_angstrom": 0.062, "relaxation_settled": true, "thickest_mixed_layer_angstrom": 0.0, "contact_atoms": 95, "contact_atoms_over_3.6_angstrom_from_the_semiconductors": 70, "structure_from_the_learned_potential": {"lattice_angstrom": [[-8.004, 0.0, 0.0], [-4.002, -11.427, 0.0], [5.187, 4.142, 40.756]], "species": ["Cu", "Cu", "Cu", "Cu", "Al", "Al", "Al", "Al", "Cu", "Cu", "Cu", "Cu", "Al", "Al", "Cu", "Cu", "Al", "Al", "Al", "Al", "Cu", "Cu", "Cu", "Al", "Al", "Al", "Al", "In", "In", "In", "In", "P", "P", "P", "P", "P", "P", "P", "Ga", "P", "Ga", "Ga", "Ga", "In", "In", "In", "In", "P", "P", "P", "P", "Ga", "P", "Ga", "P", "Ga", "P", "Ga", "P", "P", "In", "P", "In", "P", "In", "P", "In", "Ga", "P", "Ga", "P", "Ga", "P", "Ga", "P", "P", "In", "P", "In", "P", "In", "P", "In", "Ga", "P", "Ga", "P", "Ga", "P", "Ga", "P", "P", "In", "P", "In", "P", "In", "P", "In", "Ga", "P", "Ga", "P", "Ga", "P", "Ga", "P", "P", "P", "P", "P", "In", "In", "In", "In", "Ga", "Ga", "P", "Ga", "P", "Ga", "P", "P", "P", "P", "P", "P", "In", "In", "In", "In", "Al", "Cu", "Cu", "Al", "Al", "Cu", "Cu", "Al", "Al", "Cu", "Al", "Cu", "Al", "Al", "Al", "Al", "Cu", "Cu", "Cu", "Al", "Cu", "Al", "Cu", "Cu", "Al", "Al", "Al", "Al", "Cu", "Cu", "Cu", "Cu", "Al", "Al", "Al", "Al", "Cu", "Cu", "Al", "Al", "Cu", "Cu", "Cu", "Cu", "Al", "Al", "Al", "Al", "Cu", "Cu", "Cu", "Cu", "Al", "Al", "Al", "Al", "Cu", "Cu", "Al", "Al", "Cu", "Cu", "Cu", "Cu", "Al", "Al", "Al", "Al"], "cartesian_positions_angstrom": [[-5.139, -8.092, -17.28], [-7.403, -2.584, -17.228], [-3.165, -2.3, -17.222], [-9.407, -8.284, -17.233], [-7.083, -9.435, -17.04], [-11.446, -9.949, -16.914], [-9.563, -4.183, -16.902], [-5.138, -3.792, -16.844], [-9.05, -10.631, -16.233], [-7.281, -4.866, -16.091], [-7.044, -0.675, -15.767], [-9.353, -6.32, -15.665], [-5.379, -6.445, -15.571], [-2.911, -0.251, -15.537], [-3.318, -7.833, -15.494], [-1.293, -2.026, -15.508], [-5.331, -9.261, -14.844], [-3.516, -2.974, -14.78], [-8.755, -8.549, -14.817], [-7.184, -2.827, -14.633], [-10.778, -10.002, -14.423], [-9.385, -4.218, -14.382], [-5.455, -4.441, -14.314], [-5.202, -0.516, -14.053], [-3.278, -5.762, -13.928], [-7.686, -5.976, -13.856], [-0.478, -0.275, -13.826], [-5.85, -8.581, -12.224], [-9.98, -8.741, -12.188], [-2.05, -3.017, -12.148], [-6.021, -3.073, -12.058], [-4.123, -1.327, -12.041], [-3.829, -6.982, -11.937], [-7.921, -7.124, -11.827], [-8.094, -1.423, -11.802], [-5.996, -10.106, -10.127], [-10.016, -10.142, -10.058], [-1.999, -4.413, -10.008], [-4.017, -0.004, -10.045], [-5.981, -4.47, -9.968], [-8.03, -0.005, -9.934], [-3.948, -5.757, -9.933], [-7.998, -5.739, -9.923], [-6.015, -8.605, -8.058], [-10.008, -8.596, -8.037], [-1.993, -2.85, -8.015], [-5.98, -2.846, -8.015], [-3.983, -1.286, -8.021], [-4.008, -7.056, -7.964], [-7.993, -1.309, -7.963], [-8.012, -7.047, -7.96], [-8.004, -5.714, -6.003], [-10.005, -10.119, -6.003], [-4.002, -5.714, -6.003], [-6.003, -10.119, -6.003], [-4.002, 0.0, -6.003], [-6.003, -4.406, -6.003], [0.0, 0.0, -6.003], [-2.001, -4.406, -6.003], [-8.004, -7.021, -4.002], [-10.005, -8.57, -4.002], [-4.002, -7.021, -4.002], [-6.003, -8.57, -4.002], [-4.002, -1.308, -4.002], [-6.003, -2.857, -4.002], [-8.004, -1.308, -4.002], [-2.001, -2.857, -4.002], [-8.004, -5.714, -2.001], [-10.005, -10.119, -2.001], [-4.002, -5.714, -2.001], [-6.003, -10.119, -2.001], [-4.002, 0.0, -2.001], [-6.003, -4.406, -2.001], [0.0, 0.0, -2.001], [-2.001, -4.406, -2.001], [-8.004, -7.021, 0.0], [-10.005, -8.57, 0.0], [-4.002, -7.021, 0.0], [-6.003, -8.57, 0.0], [-4.002, -1.308, 0.0], [-6.003, -2.857, 0.0], [-8.004, -1.308, 0.0], [-2.001, -2.857, 0.0], [-8.004, -5.714, 2.001], [-10.005, -10.119, 2.001], [-4.002, -5.714, 2.001], [-6.003, -10.119, 2.001], [-4.002, 0.0, 2.001], [-6.003, -4.406, 2.001], [0.0, 0.0, 2.001], [-2.001, -4.406, 2.001], [-8.004, -7.021, 4.002], [-10.005, -8.57, 4.002], [-4.002, -7.021, 4.002], [-6.003, -8.57, 4.002], [-4.002, -1.308, 4.002], [-6.003, -2.857, 4.002], [-8.004, -1.308, 4.002], [-2.001, -2.857, 4.002], [-8.004, -5.714, 6.003], [-10.005, -10.119, 6.003], [-4.002, -5.714, 6.003], [-6.003, -10.119, 6.003], [-4.002, 0.0, 6.003], [-6.003, -4.406, 6.003], [0.0, 0.0, 6.003], [-2.001, -4.406, 6.003], [-3.993, -7.011, 7.964], [-8.024, -1.376, 7.966], [-4.008, -1.371, 7.975], [-7.991, -6.988, 7.992], [-9.993, -8.529, 7.976], [-6.009, -8.538, 7.985], [-6.008, -2.917, 8.083], [-2.009, -2.929, 8.079], [-8.098, 0.003, 9.867], [-4.093, 0.005, 9.881], [-10.094, -10.153, 9.867], [-4.001, -5.802, 9.986], [-6.09, -10.124, 9.926], [-8.001, -5.774, 10.038], [-5.963, -4.432, 10.183], [-1.975, -4.419, 10.185], [-4.064, -7.319, 11.876], [-8.167, -7.294, 11.913], [-8.089, -0.899, 12.035], [-4.237, -0.913, 12.049], [-10.106, -9.011, 12.115], [-6.15, -8.889, 12.149], [-4.878, -3.377, 12.314], [-8.899, -3.315, 12.346], [-2.156, -0.474, 13.171], [-6.202, -0.199, 13.186], [-8.59, -5.735, 13.471], [-3.389, -5.719, 13.414], [-8.054, -7.875, 14.427], [-6.26, -9.827, 14.621], [-10.091, -9.581, 14.686], [-6.182, -2.106, 14.682], [-4.294, -8.37, 14.542], [-4.485, -4.062, 14.802], [-2.387, -2.74, 14.759], [-8.081, -3.851, 14.832], [-4.421, 0.066, 14.938], [-6.494, -5.631, 15.059], [-11.934, -11.116, 15.098], [-9.906, -5.318, 15.458], [-2.157, -0.543, 15.824], [-4.184, -6.282, 15.856], [-6.204, -7.788, 16.136], [-10.23, -7.82, 16.24], [-4.262, -2.04, 16.241], [-8.266, -2.093, 16.331], [-8.192, -9.313, 16.425], [-6.242, -3.581, 16.644], [-10.336, -10.294, 17.312], [-8.301, -4.606, 17.538], [-3.894, -4.178, 17.332], [-5.914, -9.89, 17.305], [-6.064, -5.826, 17.674], [-4.06, -0.076, 17.627], [-0.274, -0.246, 17.755], [-2.278, -6.008, 17.779], [-2.446, -1.875, 18.005], [-4.44, -7.612, 17.992], [-7.986, -7.27, 17.978], [-6.012, -1.466, 18.036], [-10.134, -8.244, 18.808], [-8.129, -2.492, 18.842], [-6.108, -3.986, 19.167], [-8.172, -9.731, 19.126], [-4.163, -9.714, 19.142], [-2.17, -3.995, 19.18], [-2.19, 0.231, 19.476], [-4.173, -5.49, 19.484], [-4.318, -0.804, 20.248], [-6.32, -6.522, 20.2], [-9.878, -6.125, 20.301], [-7.894, -0.383, 20.318], [-4.045, -7.748, 20.542], [-2.033, -2.017, 20.579], [-6.253, -2.19, 20.649], [-8.244, -7.932, 20.618], [-8.385, -3.81, 20.947], [-10.388, -9.509, 20.958], [-5.978, -9.143, 20.935], [-3.964, -3.413, 20.971], [-8.097, -10.178, 21.713], [-6.078, -4.453, 21.72], [-4.119, -5.951, 22.013], [-2.13, -0.229, 22.062], [-6.132, -0.205, 22.088], [-8.063, -5.944, 22.026], [-8.162, -1.695, 22.451], [-10.138, -7.388, 22.459], [-2.304, -2.708, 23.166], [-4.257, -8.509, 23.055], [-7.788, -8.047, 23.156], [-5.873, -2.325, 23.218]]}, "structure_relaxed_in_r2scan": {"lattice_angstrom": [[-8.004, 0.0, 0.0], [-4.002, -11.427, 0.0], [5.167, 4.141, 40.76]], "species": ["Cu", "Cu", "Cu", "Cu", "Al", "Al", "Al", "Al", "Cu", "Cu", "Cu", "Cu", "Al", "Al", "Cu", "Cu", "Al", "Al", "Al", "Al", "Cu", "Cu", "Cu", "Al", "Al", "Al", "Al", "In", "In", "In", "In", "P", "P", "P", "P", "P", "P", "P", "Ga", "P", "Ga", "Ga", "Ga", "In", "In", "In", "In", "P", "P", "P", "P", "Ga", "P", "Ga", "P", "Ga", "P", "Ga", "P", "P", "In", "P", "In", "P", "In", "P", "In", "Ga", "P", "Ga", "P", "Ga", "P", "Ga", "P", "P", "In", "P", "In", "P", "In", "P", "In", "Ga", "P", "Ga", "P", "Ga", "P", "Ga", "P", "P", "In", "P", "In", "P", "In", "P", "In", "Ga", "P", "Ga", "P", "Ga", "P", "Ga", "P", "P", "P", "P", "P", "In", "In", "In", "In", "Ga", "Ga", "P", "Ga", "P", "Ga", "P", "P", "P", "P", "P", "P", "In", "In", "In", "In", "Al", "Cu", "Cu", "Al", "Al", "Cu", "Cu", "Al", "Al", "Cu", "Al", "Cu", "Al", "Al", "Al", "Al", "Cu", "Cu", "Cu", "Al", "Cu", "Al", "Cu", "Cu", "Al", "Al", "Al", "Al", "Cu", "Cu", "Cu", "Cu", "Al", "Al", "Al", "Al", "Cu", "Cu", "Al", "Al", "Cu", "Cu", "Cu", "Cu", "Al", "Al", "Al", "Al", "Cu", "Cu", "Cu", "Cu", "Al", "Al", "Al", "Al", "Cu", "Cu", "Al", "Al", "Cu", "Cu", "Cu", "Cu", "Al", "Al", "Al", "Al"], "cartesian_positions_angstrom": [[-5.129, -8.108, -17.277], [-7.387, -2.586, -17.238], [-3.156, -2.317, -17.247], [-9.393, -8.291, -17.233], [-7.059, -9.456, -16.984], [-11.434, -9.956, -16.901], [-9.564, -4.191, -16.896], [-5.144, -3.785, -16.853], [-9.048, -10.641, -16.219], [-7.291, -4.888, -16.108], [-7.03, -0.676, -15.778], [-9.354, -6.315, -15.665], [-5.395, -6.455, -15.58], [-2.907, -0.265, -15.52], [-3.31, -7.819, -15.495], [-1.286, -2.014, -15.526], [-5.326, -9.268, -14.802], [-3.492, -2.999, -14.822], [-8.785, -8.537, -14.817], [-7.197, -2.842, -14.639], [-10.772, -10.003, -14.426], [-9.376, -4.199, -14.398], [-5.44, -4.423, -14.338], [-5.192, -0.505, -14.056], [-3.269, -5.745, -13.933], [-7.697, -5.922, -13.85], [-0.478, -0.27, -13.848], [-5.867, -8.552, -12.213], [-10.012, -8.734, -12.183], [-2.061, -3.026, -12.14], [-6.014, -3.078, -12.057], [-4.126, -1.325, -12.043], [-3.841, -6.962, -11.94], [-7.948, -7.119, -11.852], [-8.098, -1.431, -11.827], [-5.99, -10.107, -10.129], [-10.014, -10.146, -10.057], [-2.011, -4.414, -9.994], [-4.007, 0.0, -10.037], [-5.996, -4.479, -9.968], [-8.023, -0.013, -9.942], [-3.96, -5.757, -9.931], [-8.02, -5.741, -9.929], [-6.015, -8.611, -8.061], [-10.008, -8.598, -8.036], [-1.994, -2.846, -8.011], [-5.984, -2.851, -8.018], [-3.987, -1.291, -8.019], [-4.011, -7.063, -7.964], [-7.993, -1.313, -7.964], [-8.012, -7.051, -7.962], [-8.004, -5.714, -6.003], [-10.005, -10.119, -6.003], [-4.002, -5.714, -6.003], [-6.003, -10.119, -6.003], [-4.002, 0.0, -6.003], [-6.003, -4.406, -6.003], [0.0, 0.0, -6.003], [-2.001, -4.406, -6.003], [-8.004, -7.021, -4.002], [-10.005, -8.57, -4.002], [-4.002, -7.021, -4.002], [-6.003, -8.57, -4.002], [-4.002, -1.308, -4.002], [-6.003, -2.857, -4.002], [-8.004, -1.308, -4.002], [-2.001, -2.857, -4.002], [-8.004, -5.714, -2.001], [-10.005, -10.119, -2.001], [-4.002, -5.714, -2.001], [-6.003, -10.119, -2.001], [-4.002, 0.0, -2.001], [-6.003, -4.406, -2.001], [0.0, 0.0, -2.001], [-2.001, -4.406, -2.001], [-8.004, -7.021, 0.0], [-10.005, -8.57, 0.0], [-4.002, -7.021, 0.0], [-6.003, -8.57, 0.0], [-4.002, -1.308, 0.0], [-6.003, -2.857, 0.0], [-8.004, -1.308, 0.0], [-2.001, -2.857, 0.0], [-8.004, -5.714, 2.001], [-10.005, -10.119, 2.001], [-4.002, -5.714, 2.001], [-6.003, -10.119, 2.001], [-4.002, 0.0, 2.001], [-6.003, -4.406, 2.001], [0.0, 0.0, 2.001], [-2.001, -4.406, 2.001], [-8.004, -7.021, 4.002], [-10.005, -8.57, 4.002], [-4.002, -7.021, 4.002], [-6.003, -8.57, 4.002], [-4.002, -1.308, 4.002], [-6.003, -2.857, 4.002], [-8.004, -1.308, 4.002], [-2.001, -2.857, 4.002], [-8.004, -5.714, 6.003], [-10.005, -10.119, 6.003], [-4.002, -5.714, 6.003], [-6.003, -10.119, 6.003], [-4.002, 0.0, 6.003], [-6.003, -4.406, 6.003], [0.0, 0.0, 6.003], [-2.001, -4.406, 6.003], [-3.983, -7.006, 7.961], [-8.019, -1.368, 7.97], [-4.004, -1.363, 7.978], [-7.987, -6.994, 7.979], [-9.99, -8.534, 7.981], [-5.999, -8.533, 7.983], [-6.002, -2.91, 8.082], [-2.002, -2.92, 8.077], [-8.099, 0.019, 9.872], [-4.085, 0.024, 9.883], [-10.092, -10.142, 9.889], [-3.977, -5.78, 9.975], [-6.084, -10.105, 9.933], [-7.976, -5.776, 10.013], [-5.944, -4.421, 10.181], [-1.942, -4.408, 10.181], [-4.056, -7.297, 11.842], [-8.152, -7.254, 11.901], [-8.092, -0.895, 12.044], [-4.224, -0.887, 12.06], [-10.088, -8.969, 12.129], [-6.134, -8.858, 12.152], [-4.983, -3.344, 12.352], [-8.898, -3.331, 12.348], [-2.156, -0.436, 13.171], [-6.2, -0.221, 13.203], [-8.619, -5.796, 13.546], [-3.406, -5.807, 13.483], [-8.018, -7.977, 14.402], [-6.252, -9.831, 14.623], [-10.094, -9.587, 14.69], [-6.163, -2.153, 14.692], [-4.29, -8.415, 14.608], [-4.465, -4.088, 14.813], [-2.407, -2.738, 14.732], [-8.088, -3.87, 14.845], [-4.428, 0.069, 14.951], [-6.5, -5.638, 15.095], [-11.929, -11.126, 15.102], [-9.968, -5.235, 15.491], [-2.165, -0.559, 15.8], [-4.206, -6.312, 15.886], [-6.211, -7.809, 16.164], [-10.176, -7.775, 16.19], [-4.253, -2.056, 16.257], [-8.272, -2.106, 16.327], [-8.177, -9.321, 16.445], [-6.233, -3.588, 16.658], [-10.335, -10.27, 17.277], [-8.302, -4.611, 17.536], [-3.912, -4.191, 17.353], [-5.914, -9.913, 17.301], [-6.078, -5.845, 17.69], [-4.066, -0.091, 17.626], [-0.254, -0.25, 17.728], [-2.277, -6.011, 17.775], [-2.449, -1.869, 18.02], [-4.433, -7.621, 17.999], [-7.993, -7.277, 17.99], [-6.02, -1.463, 18.05], [-10.143, -8.256, 18.816], [-8.148, -2.501, 18.834], [-6.123, -3.998, 19.173], [-8.169, -9.735, 19.115], [-4.155, -9.726, 19.125], [-2.17, -4.001, 19.188], [-2.17, 0.231, 19.477], [-4.165, -5.492, 19.488], [-4.319, -0.803, 20.236], [-6.314, -6.537, 20.198], [-9.88, -6.144, 20.288], [-7.893, -0.408, 20.306], [-4.038, -7.768, 20.556], [-2.048, -2.032, 20.602], [-6.246, -2.2, 20.653], [-8.241, -7.942, 20.613], [-8.379, -3.804, 20.94], [-10.384, -9.529, 20.943], [-5.989, -9.14, 20.942], [-3.99, -3.413, 20.966], [-8.118, -10.189, 21.738], [-6.098, -4.476, 21.747], [-4.125, -5.964, 22.026], [-2.136, -0.237, 22.066], [-6.136, -0.222, 22.084], [-8.074, -5.95, 22.019], [-8.158, -1.694, 22.457], [-10.139, -7.394, 22.453], [-2.308, -2.732, 23.154], [-4.255, -8.515, 23.072], [-7.797, -8.056, 23.147], [-5.868, -2.344, 23.209]]}}, {"contact_face": "(111)", "contact_strains_percent": [0.6, -5.3], "area_angstrom2": 91.5, "formula": "Al49Cu42Ga24In28P53", "electron_barrier_eV": 0.73, "hole_barrier_eV": 1.01, "interface_energy_J_per_m2": 1.08, "rough_electron_barriers_at_the_semiconductors_upper_and_lower_faces_from_the_field_in_its_middle_eV": [0.63, 0.83], "k_mesh": [4, 2, 1], "largest_force_eV_per_angstrom": 0.048, "relaxation_settled": true, "thickest_mixed_layer_angstrom": 0.0, "contact_atoms": 91, "contact_atoms_over_3.6_angstrom_from_the_semiconductors": 66, "structure_from_the_learned_potential": {"lattice_angstrom": [[-8.004, 0.0, 0.0], [-4.002, -11.427, 0.0], [-2.525, -5.519, 40.415]], "species": ["Al", "Al", "Al", "Al", "Cu", "Cu", "Cu", "Cu", "Cu", "Cu", "Cu", "Cu", "Al", "Al", "Al", "Al", "Cu", "Al", "Al", "Cu", "Al", "Al", "Al", "Al", "P", "In", "In", "In", "In", "P", "P", "P", "P", "P", "P", "P", "Ga", "P", "Ga", "Ga", "Ga", "In", "In", "In", "In", "P", "P", "P", "P", "Ga", "P", "Ga", "P", "Ga", "P", "Ga", "P", "P", "In", "P", "In", "P", "In", "P", "In", "Ga", "P", "Ga", "P", "Ga", "P", "Ga", "P", "P", "In", "P", "In", "P", "In", "P", "In", "Ga", "P", "Ga", "P", "Ga", "P", "Ga", "P", "P", "In", "P", "In", "P", "In", "P", "In", "Ga", "P", "Ga", "P", "Ga", "P", "Ga", "P", "P", "P", "P", "P", "In", "In", "In", "In", "Ga", "P", "Ga", "Ga", "Ga", "P", "P", "P", "P", "In", "P", "In", "P", "In", "P", "In", "Al", "Al", "Al", "Al", "Al", "Cu", "Cu", "Al", "Al", "Al", "Al", "Cu", "Cu", "Cu", "Cu", "Cu", "Cu", "Cu", "Cu", "Al", "Al", "Al", "Al", "Al", "Al", "Cu", "Cu", "Al", "Al", "Al", "Al", "Cu", "Cu", "Cu", "Cu", "Cu", "Cu", "Cu", "Cu", "Al", "Al", "Al", "Al", "Al", "Al", "Cu", "Cu", "Al", "Al", "Al", "Al", "Cu", "Cu", "Cu", "Cu", "Cu", "Cu", "Cu", "Cu", "Al", "Al", "Al", "Al", "Al", "Al", "Cu", "Cu"], "cartesian_positions_angstrom": [[-8.234, -6.292, -17.386], [-2.334, -0.568, -17.33], [-2.192, -3.922, -17.062], [-8.228, -9.658, -17.007], [-10.537, -10.195, -16.244], [-4.444, -4.53, -16.135], [-4.651, -0.421, -16.134], [-2.41, -6.125, -16.026], [-4.376, -7.825, -15.927], [-0.367, -0.4, -15.922], [-6.4, -2.179, -15.91], [-6.321, -6.148, -15.796], [-8.639, -2.773, -15.112], [-6.838, -8.428, -14.992], [-9.959, -8.154, -14.937], [-4.034, -2.458, -14.821], [-2.418, -4.247, -14.529], [-6.312, -4.146, -14.449], [-4.262, -9.641, -14.431], [-8.811, -10.112, -14.302], [-8.423, -5.862, -14.267], [-4.139, -6.088, -14.14], [-6.622, -0.489, -14.12], [-1.392, -0.408, -13.708], [-3.746, -0.488, -13.488], [-1.96, -3.234, -12.224], [-6.061, -8.603, -12.214], [-9.972, -8.627, -12.148], [-5.956, -3.144, -12.033], [-7.917, -1.31, -12.024], [-8.046, -6.916, -12.033], [-4.031, -7.03, -11.953], [-3.942, -1.575, -11.595], [-6.005, -10.104, -10.121], [-9.988, -10.107, -10.072], [-1.969, -4.459, -10.0], [-7.984, 0.019, -10.028], [-6.018, -4.471, -9.913], [-3.999, -5.734, -9.967], [-8.005, -5.784, -9.96], [-3.987, 0.027, -9.882], [-5.989, -8.599, -8.042], [-1.986, -2.86, -8.025], [-10.006, -8.586, -8.02], [-6.013, -2.835, -7.988], [-8.009, -1.279, -8.027], [-3.995, -7.04, -7.99], [-7.996, -7.065, -7.976], [-3.993, -1.313, -7.948], [-8.004, -5.714, -6.003], [-10.005, -10.119, -6.003], [-4.002, -5.714, -6.003], [-6.003, -10.119, -6.003], [-4.002, 0.0, -6.003], [-6.003, -4.406, -6.003], [0.0, 0.0, -6.003], [-2.001, -4.406, -6.003], [-8.004, -7.021, -4.002], [-10.005, -8.57, -4.002], [-4.002, -7.021, -4.002], [-6.003, -8.57, -4.002], [-4.002, -1.308, -4.002], [-6.003, -2.857, -4.002], [-8.004, -1.308, -4.002], [-2.001, -2.857, -4.002], [-8.004, -5.714, -2.001], [-10.005, -10.119, -2.001], [-4.002, -5.714, -2.001], [-6.003, -10.119, -2.001], [-4.002, 0.0, -2.001], [-6.003, -4.406, -2.001], [0.0, 0.0, -2.001], [-2.001, -4.406, -2.001], [-8.004, -7.021, 0.0], [-10.005, -8.57, 0.0], [-4.002, -7.021, 0.0], [-6.003, -8.57, 0.0], [-4.002, -1.308, 0.0], [-6.003, -2.857, 0.0], [-8.004, -1.308, 0.0], [-2.001, -2.857, 0.0], [-8.004, -5.714, 2.001], [-10.005, -10.119, 2.001], [-4.002, -5.714, 2.001], [-6.003, -10.119, 2.001], [-4.002, 0.0, 2.001], [-6.003, -4.406, 2.001], [0.0, 0.0, 2.001], [-2.001, -4.406, 2.001], [-8.004, -7.021, 4.002], [-10.005, -8.57, 4.002], [-4.002, -7.021, 4.002], [-6.003, -8.57, 4.002], [-4.002, -1.308, 4.002], [-6.003, -2.857, 4.002], [-8.004, -1.308, 4.002], [-2.001, -2.857, 4.002], [-8.004, -5.714, 6.003], [-10.005, -10.119, 6.003], [-4.002, -5.714, 6.003], [-6.003, -10.119, 6.003], [-4.002, 0.0, 6.003], [-6.003, -4.406, 6.003], [0.0, 0.0, 6.003], [-2.001, -4.406, 6.003], [-7.972, -7.054, 7.962], [-4.014, -1.284, 8.008], [-4.005, -7.039, 8.008], [-8.032, -1.298, 8.026], [-2.024, -2.836, 7.967], [-10.006, -8.562, 7.987], [-6.01, -2.833, 7.996], [-5.985, -8.616, 8.051], [-7.914, -5.73, 9.909], [-1.946, -4.497, 9.887], [-4.041, 0.049, 9.978], [-0.127, 0.008, 10.028], [-3.964, -5.784, 10.03], [-10.097, -10.164, 9.968], [-5.916, -4.423, 9.991], [-6.078, -10.06, 10.158], [-8.036, -6.996, 11.861], [-2.041, -3.017, 11.863], [-3.884, -1.256, 11.948], [-9.996, -8.64, 11.92], [-7.873, -1.315, 12.02], [-5.955, -3.003, 12.054], [-4.116, -7.06, 12.084], [-6.153, -8.712, 12.42], [-3.014, -0.204, 13.928], [-8.655, -6.07, 13.946], [-6.867, -0.391, 14.158], [-4.678, -6.002, 14.209], [-8.799, -2.22, 14.234], [-4.772, -2.11, 14.212], [-10.792, -7.72, 14.216], [-2.942, -3.913, 14.318], [-9.289, -9.631, 14.39], [-6.458, -3.825, 14.678], [-4.434, -9.488, 14.656], [-6.934, -9.649, 15.325], [-8.719, -4.217, 15.576], [-6.786, -6.06, 15.576], [-0.972, -0.229, 15.574], [-4.828, -0.189, 15.698], [-2.611, -5.876, 15.713], [-2.792, -1.864, 15.82], [-8.716, -7.634, 15.85], [-3.077, -8.094, 16.677], [-5.063, -2.408, 16.692], [-4.953, -5.787, 17.099], [-7.046, -0.043, 17.096], [-2.768, -4.01, 17.132], [-8.856, -9.73, 17.119], [-4.864, -9.7, 17.107], [-6.771, -4.026, 17.158], [-6.68, -7.984, 17.198], [-8.685, -2.253, 17.192], [-8.491, -5.685, 17.55], [-2.619, 0.136, 17.491], [-4.911, -0.407, 18.371], [-2.872, -6.122, 18.39], [-2.961, -2.12, 18.501], [-8.967, -7.866, 18.529], [-4.729, -7.812, 18.665], [-6.743, -2.089, 18.655], [-10.831, -9.531, 18.755], [-4.795, -3.819, 18.756], [-7.124, -4.304, 19.61], [-5.142, -10.033, 19.594], [-1.026, -1.956, 19.986], [-7.029, -7.687, 19.985], [-4.874, -5.929, 20.047], [-6.886, -0.213, 20.037], [-2.896, -0.214, 20.017], [-8.889, -5.926, 20.015], [-8.75, -9.897, 20.091], [-2.736, -4.17, 20.081], [-10.64, -7.554, 20.429], [-4.642, -1.836, 20.442], [-6.946, -2.331, 21.317], [-4.958, -8.047, 21.302], [-5.032, -4.051, 21.422], [-11.0, -9.77, 21.428], [-6.806, -9.733, 21.547], [-8.804, -4.013, 21.525], [-0.857, 0.005, 21.66], [-6.879, -5.723, 21.623], [-9.23, -6.226, 22.486], [-3.24, -0.509, 22.491], [-3.121, -3.907, 22.918], [-9.077, -9.636, 22.952], [-6.971, -7.836, 22.901], [-0.978, -2.099, 22.858], [-4.967, -2.154, 22.97], [-2.969, -7.824, 22.874]]}, "structure_relaxed_in_r2scan": {"lattice_angstrom": [[-8.004, 0.0, 0.0], [-4.002, -11.427, 0.0], [-2.542, -5.529, 40.428]], "species": ["Al", "Al", "Al", "Al", "Cu", "Cu", "Cu", "Cu", "Cu", "Cu", "Cu", "Cu", "Al", "Al", "Al", "Al", "Cu", "Al", "Al", "Cu", "Al", "Al", "Al", "Al", "P", "In", "In", "In", "In", "P", "P", "P", "P", "P", "P", "P", "Ga", "P", "Ga", "Ga", "Ga", "In", "In", "In", "In", "P", "P", "P", "P", "Ga", "P", "Ga", "P", "Ga", "P", "Ga", "P", "P", "In", "P", "In", "P", "In", "P", "In", "Ga", "P", "Ga", "P", "Ga", "P", "Ga", "P", "P", "In", "P", "In", "P", "In", "P", "In", "Ga", "P", "Ga", "P", "Ga", "P", "Ga", "P", "P", "In", "P", "In", "P", "In", "P", "In", "Ga", "P", "Ga", "P", "Ga", "P", "Ga", "P", "P", "P", "P", "P", "In", "In", "In", "In", "Ga", "P", "Ga", "Ga", "Ga", "P", "P", "P", "P", "In", "P", "In", "P", "In", "P", "In", "Al", "Al", "Al", "Al", "Al", "Cu", "Cu", "Al", "Al", "Al", "Al", "Cu", "Cu", "Cu", "Cu", "Cu", "Cu", "Cu", "Cu", "Al", "Al", "Al", "Al", "Al", "Al", "Cu", "Cu", "Al", "Al", "Al", "Al", "Cu", "Cu", "Cu", "Cu", "Cu", "Cu", "Cu", "Cu", "Al", "Al", "Al", "Al", "Al", "Al", "Cu", "Cu", "Al", "Al", "Al", "Al", "Cu", "Cu", "Cu", "Cu", "Cu", "Cu", "Cu", "Cu", "Al", "Al", "Al", "Al", "Al", "Al", "Cu", "Cu"], "cartesian_positions_angstrom": [[-8.219, -6.294, -17.378], [-2.318, -0.578, -17.355], [-2.159, -3.908, -17.052], [-8.188, -9.637, -16.993], [-10.491, -10.211, -16.285], [-4.409, -4.52, -16.16], [-4.616, -0.401, -16.17], [-2.363, -6.128, -16.02], [-4.374, -7.789, -15.898], [-0.359, -0.387, -15.961], [-6.372, -2.148, -15.934], [-6.304, -6.115, -15.806], [-8.607, -2.739, -15.147], [-6.858, -8.362, -14.986], [-10.018, -8.172, -14.915], [-3.955, -2.418, -14.888], [-2.371, -4.214, -14.554], [-6.289, -4.106, -14.49], [-4.303, -9.686, -14.482], [-8.786, -10.097, -14.321], [-8.402, -5.835, -14.292], [-4.077, -6.01, -14.117], [-6.634, -0.454, -14.132], [-1.372, -0.457, -13.726], [-3.74, -0.488, -13.492], [-2.003, -3.3, -12.203], [-6.105, -8.572, -12.251], [-9.97, -8.597, -12.148], [-5.994, -3.212, -12.026], [-7.936, -1.365, -12.034], [-8.065, -6.877, -12.021], [-4.051, -7.031, -11.963], [-3.968, -1.607, -11.625], [-6.024, -10.104, -10.149], [-10.004, -10.121, -10.096], [-1.998, -4.469, -9.956], [-8.011, 0.002, -10.058], [-6.029, -4.478, -9.878], [-4.018, -5.756, -9.956], [-8.025, -5.776, -9.942], [-3.998, 0.006, -9.908], [-5.996, -8.616, -8.061], [-1.997, -2.848, -8.019], [-10.009, -8.604, -8.041], [-6.023, -2.824, -7.985], [-8.019, -1.274, -8.024], [-4.003, -7.062, -7.976], [-8.001, -7.079, -7.967], [-4.003, -1.308, -7.946], [-8.004, -5.714, -6.003], [-10.005, -10.119, -6.003], [-4.002, -5.714, -6.003], [-6.003, -10.119, -6.003], [-4.002, 0.0, -6.003], [-6.003, -4.406, -6.003], [0.0, 0.0, -6.003], [-2.001, -4.406, -6.003], [-8.004, -7.021, -4.002], [-10.005, -8.57, -4.002], [-4.002, -7.021, -4.002], [-6.003, -8.57, -4.002], [-4.002, -1.308, -4.002], [-6.003, -2.857, -4.002], [-8.004, -1.308, -4.002], [-2.001, -2.857, -4.002], [-8.004, -5.714, -2.001], [-10.005, -10.119, -2.001], [-4.002, -5.714, -2.001], [-6.003, -10.119, -2.001], [-4.002, 0.0, -2.001], [-6.003, -4.406, -2.001], [0.0, 0.0, -2.001], [-2.001, -4.406, -2.001], [-8.004, -7.021, 0.0], [-10.005, -8.57, 0.0], [-4.002, -7.021, 0.0], [-6.003, -8.57, 0.0], [-4.002, -1.308, 0.0], [-6.003, -2.857, 0.0], [-8.004, -1.308, 0.0], [-2.001, -2.857, 0.0], [-8.004, -5.714, 2.001], [-10.005, -10.119, 2.001], [-4.002, -5.714, 2.001], [-6.003, -10.119, 2.001], [-4.002, 0.0, 2.001], [-6.003, -4.406, 2.001], [0.0, 0.0, 2.001], [-2.001, -4.406, 2.001], [-8.004, -7.021, 4.002], [-10.005, -8.57, 4.002], [-4.002, -7.021, 4.002], [-6.003, -8.57, 4.002], [-4.002, -1.308, 4.002], [-6.003, -2.857, 4.002], [-8.004, -1.308, 4.002], [-2.001, -2.857, 4.002], [-8.004, -5.714, 6.003], [-10.005, -10.119, 6.003], [-4.002, -5.714, 6.003], [-6.003, -10.119, 6.003], [-4.002, 0.0, 6.003], [-6.003, -4.406, 6.003], [0.0, 0.0, 6.003], [-2.001, -4.406, 6.003], [-7.969, -7.049, 7.965], [-4.009, -1.287, 8.0], [-4.001, -7.034, 8.004], [-8.023, -1.295, 8.016], [-2.015, -2.833, 7.974], [-10.003, -8.561, 7.994], [-6.002, -2.835, 8.006], [-5.982, -8.612, 8.058], [-7.901, -5.709, 9.912], [-1.93, -4.473, 9.894], [-4.034, 0.048, 9.972], [-0.122, 0.012, 10.019], [-3.933, -5.781, 10.036], [-10.087, -10.16, 9.966], [-5.896, -4.421, 9.988], [-6.074, -10.055, 10.156], [-8.026, -6.967, 11.868], [-2.044, -3.028, 11.901], [-3.876, -1.255, 11.954], [-9.954, -8.617, 11.907], [-7.868, -1.301, 12.028], [-5.963, -2.984, 12.041], [-4.103, -7.069, 12.08], [-6.138, -8.7, 12.432], [-3.05, -0.192, 13.936], [-8.64, -6.082, 13.97], [-6.92, -0.35, 14.187], [-4.658, -6.053, 14.238], [-8.803, -2.217, 14.251], [-4.798, -2.118, 14.206], [-10.79, -7.761, 14.209], [-2.943, -3.932, 14.35], [-9.245, -9.648, 14.369], [-6.464, -3.845, 14.675], [-4.486, -9.484, 14.655], [-6.93, -9.69, 15.389], [-8.703, -4.216, 15.585], [-6.784, -6.062, 15.578], [-0.997, -0.228, 15.572], [-4.871, -0.198, 15.691], [-2.588, -5.9, 15.732], [-2.831, -1.862, 15.823], [-8.713, -7.662, 15.841], [-3.084, -8.114, 16.656], [-5.075, -2.417, 16.69], [-4.936, -5.787, 17.093], [-7.067, -0.05, 17.105], [-2.765, -4.011, 17.136], [-8.861, -9.742, 17.119], [-4.883, -9.703, 17.112], [-6.78, -4.037, 17.16], [-6.676, -7.961, 17.191], [-8.704, -2.234, 17.194], [-8.487, -5.711, 17.539], [-2.611, 0.104, 17.513], [-4.896, -0.422, 18.366], [-2.858, -6.132, 18.387], [-2.958, -2.137, 18.514], [-8.965, -7.878, 18.525], [-4.738, -7.811, 18.673], [-6.758, -2.083, 18.641], [-10.852, -9.53, 18.734], [-4.815, -3.809, 18.756], [-7.124, -4.293, 19.612], [-5.136, -10.048, 19.592], [-1.017, -1.961, 19.99], [-7.026, -7.687, 19.988], [-4.881, -5.933, 20.058], [-6.883, -0.213, 20.036], [-2.898, -0.224, 20.027], [-8.889, -5.926, 20.001], [-8.76, -9.889, 20.091], [-2.75, -4.161, 20.099], [-10.63, -7.575, 20.42], [-4.655, -1.833, 20.456], [-6.93, -2.336, 21.336], [-4.936, -8.069, 21.308], [-5.023, -4.056, 21.441], [-10.991, -9.786, 21.437], [-6.807, -9.744, 21.55], [-8.81, -4.008, 21.53], [-0.866, 0.005, 21.674], [-6.899, -5.702, 21.614], [-9.221, -6.228, 22.473], [-3.231, -0.52, 22.504], [-3.132, -3.904, 22.952], [-9.069, -9.638, 22.939], [-6.973, -7.833, 22.87], [-0.985, -2.101, 22.873], [-4.96, -2.145, 22.994], [-2.94, -7.832, 22.852]]}}], "notes_on_the_results": {"notes": ["the search could add or remove atoms at the chemical potentials given, as if from a reservoir, and the interface energy includes what that gained; had the two crystals been their only source, with pure elements left over or the alloy's proportions shifted, the same cells would give 1.09 J/m², or less if those elements reacted in turn"]}, "run_times": ["structure search with the learned potential PET-MAD, 4 runs (196 to 213 atoms): 1,069 to 1,386 s each on 16 vCPUs (AMD EPYC).", "r²SCAN relaxation in our DFT code, 4 runs (196 to 213 atoms): 212 to 239 s each on 16 vCPUs (AMD EPYC, Intel Xeon).", "r²SCAN single point in our DFT code (196 atoms): 1,253 s on 16 vCPUs (AMD EPYC).", "r²SCAN single point in our DFT code (213 atoms): 295 s on 60 vCPUs (AMD EPYC).", "r²SCAN single point in our DFT code, 2 runs (196 to 199 atoms): 190 to 284 s each on 16 vCPUs (AMD EPYC)."]}